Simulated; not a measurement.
{"formula": "Sc4IrGa12", "space_group": "Im-3m", "property": "optical response and colour of a metal", "method": {"name": "r²SCAN", "program": "dft", "known_error": "In our tests on 21 metals, its reflectance near 633 nm missed the measured one by 4 percentage points in the median, but by 19 to 28 in copper, TiN and AuAl₂, and in an earlier test by 38 in VN."}, "notes": ["The spectrum is that of independent particles, without local fields or spin–orbit coupling. The free electrons' damping isn't calculated, but taken as 0.1 eV. The transitions between bands are smeared by 0.1 eV, and their lifetimes, which would smooth peaks and dips, are left out.", "A reflectance is a flat surface's at normal incidence, and the colour is that of its mirror reflection in daylight. They and ε are means over polarisations. The film is free-standing and has that mean ε, and the sunlight is AM1.5G. The sphere is far smaller than the wavelength, and a value for a range is a mean over photon energy. The dip is the lowest clear local minimum from 390 to 750 nm, and its place is only rough.", "The lowest plasmon is taken as the first energy at which ε₁ rises through zero with an ε₂ under 2, or under 5 if that zero is sharp. The strongest peak of energy loss can lie far higher. Over 8 eV ε₁ often grazes zero, so the plasmon can be many eV wide, and another zero could have counted. Its energy hasn't been tested against measurement."], "structure": {"cell": {"a": 8.321}, "sites": [["Sc", "8c", 0.25, 0.25, 0.25], ["Ir", "2a", 0, 0, 0], ["Ga", "12d", 0.25, 0, 0.5], ["Ga", "12e", 0.2942, 0, 0]], "relaxed_in": "r²SCAN", "starting_structure": "a calculated one from the Alexandria database"}, "values": {"unscreened_plasma_energy_of_free_electrons_eV": 3.89, "lowest_plasmon_eV": 14.85, "interband_onset_eV": null, "reflectance_percent": {"450 nm": 51, "550 nm": 56, "633 nm": 58, "650 nm": 59}, "permittivity_at_633_nm": {"ε1": -4.0, "ε2": 21}, "dip_in_reflectance": {"wavelength_nm": 420, "reflectance_percent": 49}, "interband_ε2": {"0.5 eV": 104, "0.75 eV": 74, "1 eV": 40, "1.25 eV": 43, "1.5 eV": 37, "2 eV": 20, "3 eV": 16, "5 eV": 11}, "plasmonic_quality_−ε1/ε2_at_633_nm": 0.19, "colour_CIELAB": {"L*": 80, "a*": 0, "b*": 5, "C*": 5}, "sunlight_absorbed_by_an_opaque_piece_percent": 37, "daylight_through_a_10_nm_film_percent": 22, "absorption_of_a_small_sphere_in_water_um2_per_um3": {"400 to 700 nm": 14, "700 to 1350 nm": 3.8}, "mean_interband_ε2_from_800_to_2500_nm": 57}, "ground_state": {"method": "r²SCAN", "program": "dft", "energy_above_hull_meV_per_atom": 14, "magnetic_order": "none"}, "notes_on_the_results": {"notes": ["The mean ε₁ first rises through zero at 1.17 eV, but with an ε₂ of 38 that is too damped to count as a plasmon. The lowest zero that is sharp, or has little loss, is the plasmon at 14.85 eV.", "The mean ε₂ of the transitions between bands is already over 1 at 0.3 eV, the lowest energy that is looked at, so no onset is given. A clear window, in which it stays under 1 just above the plasmon, is looked for only where the plasmon lies under 5 eV.", "The absorption of a small sphere of it in water has no strong, clear peak between 0.5 and 5 eV, but rises to 45 μm² per μm³ by 5 eV. The sphere's plasmon needs ε₁ near −3.5 and a small ε₂."]}, "run_times": {"this_property": ["r²SCAN single point with independent-particle optics (17 atoms, 6×6×6 k-mesh, 220 bands, k·p interpolation between the k-points): 95 s on 4 vCPUs (AMD EPYC)."]}}